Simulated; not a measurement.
{"material": "amorphous SiO₂/largely crystalline HfO₂ with an oxide layer of 75% Ce and 25% Ac", "family": "dipole layers between amorphous silica and largely crystalline hafnia", "design": {"dopant": "Ac", "codopant": "Ce", "share": 75}, "added_cations_1e14_per_cm2": {"Ac": 1.81, "Ce": 5.44}, "method": "Learned potentials made this structure. NEP89 quenched the two films, and PET-MAD relaxed them, and then, with every mass set to 25 u, melted the middle of the stack at 5000 K, held it at 3200 K for 4.5 ps, cooled it to 1400 K in 9 ps and then to 100 K, and relaxed it. r²SCAN at 500 eV (PAW, Γ point, dipole correction) then relaxed it for up to 12 steps, towards 0.12 eV/Å. Atoms tagged 0 stayed where the potentials put them, and those tagged 2 moved as one body. The undoped stacks' and crystalline oxides' values were calculated beforehand in the DFT code, with the same PAW files. A threshold shift is the vacuum step of a blank, which is the same stack with a layer of HfO₂, less this stack's.", "check_against_measurements": "This method missed its check: for six elements, differences between mean shifts were 0.32 V off, where 0.25 was allowed and predicting no change gives 0.44. That supports a large change's direction, and not its size. The other quantities are unchecked. No measured shift was compared for Ac. No measured shift was compared for Ce.", "limits": "There is no silicon channel, gate metal or fixed charge, and the layer was put at the interface by hand. The potentials have no explicit long-range electrostatics. PET-MAD's energies favour large dipoles more than r²SCAN's do, so it probably exaggerates differences between layers. The slab's free faces can set its gap. The melt's height is fixed by an assumed volume for each oxide, which the added thickness mostly repeats.", "note": "This is one small glass. Its step scatters from glass to glass by 0.6 to 1.2 V, depending on the layer, so only the mean of many is a prediction. A state's shares are as the DFT code divides it among the atoms, and another division would give other shares.", "zero_of_the_shifts": "The blank only adds HfO₂ to HfO₂, which should shift nothing, yet its vacuum step lies 0.26 ± 0.05 V from that of the stack with no layer, for an unknown cause. So the zero of these shifts is unsure by about that much, and those from the blank were mostly more negative than the measured ones.", "threshold_shift_of_all_cells_V": {"mean": -0.595, "standard_error": 0.069, "cells": 121, "mean_from_the_stack_with_no_layer": -0.328}, "r2SCAN": {"vacuum_step_hafnia_less_silica_eV": -0.83, "slab_gap_eV": 1.426, "highest_filled_state_shares": {"Si": 0.0, "O": 0.93, "Hf": 0.04, "Ac": 0.0, "Ce": 0.03}, "lowest_empty_state_shares": {"Si": 0.0, "O": 0.03, "Hf": 0.0, "Ac": 0.0, "Ce": 0.97}, "threshold_shift_V": -0.41, "largest_force_left_eV_per_angstrom": 0.768, "dopants": {"Ac": {"effective_coordination_number": 5.68, "oxygen_bond_angstrom": 2.568, "share_of_its_oxygens_on_Si": 0.5, "share_of_its_oxygens_on_Hf": 0.42}, "Ce": {"effective_coordination_number": 5.05, "oxygen_bond_angstrom": 2.242, "share_of_its_oxygens_on_Si": 0.28, "share_of_its_oxygens_on_Hf": 0.72}}, "Si_O_Si_bridges": 40, "oxygens_on_one_Si": 16, "O_O_bonds": 0}, "structure_from_the_learned_potentials": {"cell_angstrom": [10.5, 10.5, 30.0], "elements": "Si Si O O O O Si Si O Si Si Si O O Si O O O O O Si Si Si O Si Si O O Si Si O Si O O O O O Si Si O O O O O O O O O O O Si O Si O O O Si O O O Si O O O O O O O O Si Si O O O O O Hf Hf Hf O O O Hf O O O O O Hf O Hf O Hf O O O O Hf O O Hf O Hf Hf Hf O O Hf Hf O Hf O O O O O Hf O O O O O Hf Hf Hf O Hf O Hf O O O O O O Hf O O O O O Hf O Hf O Ac O Ac O O Ce O O O O O O Ce Ce O Ce O Ce O O O Ce", "tags": "11101110100010000010101010011111000100001110011001001010010111100110010111211111121212222121212112221222111211222212111221212112221111222222112111111111111111111111111", "positions_angstrom": [[1.889, 0.097, 12.749], [8.186, 0.981, 9.37], [2.031, 5.773, 9.79], [2.651, 1.291, 7.397], [5.844, 3.224, 12.355], [5.91, 1.73, 14.52], [3.855, 8.4, 12.677], [8.625, 1.405, 6.288], [5.373, 8.338, 13.276], [2.862, 2.906, 7.328], [1.826, 6.92, 8.68], [10.411, 3.842, 6.238], [3.312, 9.866, 13.339], [6.499, 3.457, 7.561], [7.624, 4.631, 7.605], [4.256, 3.054, 6.406], [7.015, 5.874, 6.781], [8.949, 10.359, 5.865], [5.311, 4.49, 15.798], [7.37, 8.236, 5.739], [6.848, 2.633, 13.526], [3.783, 0.12, 7.434], [2.924, 4.444, 10.124], [3.461, 9.398, 6.403], [6.825, 8.101, 14.107], [7.291, 8.768, 8.946], [8.755, 1.414, 7.931], [4.866, 5.445, 13.298], [4.733, 8.266, 18.152], [7.852, 6.037, 10.385], [5.235, 1.503, 18.507], [5.135, 5.773, 14.878], [2.096, 7.242, 5.534], [6.136, 8.044, 8.055], [7.091, 1.838, 5.801], [6.522, 6.685, 14.94], [9.135, 4.276, 7.15], [0.604, 6.722, 6.022], [6.324, 7.329, 6.592], [3.176, 3.6, 8.786], [9.897, 2.661, 12.001], [9.191, 0.436, 10.593], [7.723, 3.817, 14.138], [7.843, 4.937, 9.169], [9.776, 2.42, 5.656], [7.562, 7.692, 10.131], [1.682, 8.322, 9.565], [1.421, 3.504, 6.821], [3.222, 7.095, 7.857], [6.7, 5.617, 11.441], [3.409, 7.758, 6.379], [8.639, 8.682, 7.986], [5.46, 4.738, 11.966], [4.869, 7.239, 5.87], [3.943, 8.598, 11.062], [10.0, 7.893, 5.756], [8.78, 8.806, 6.338], [2.091, 10.426, 11.104], [7.026, 10.352, 9.193], [2.671, 7.342, 12.946], [8.69, 1.75, 11.532], [3.836, 6.61, 15.324], [2.062, 3.542, 11.109], [5.224, 0.85, 7.21], [3.758, 9.966, 8.896], [1.801, 1.573, 13.386], [4.326, 4.818, 10.808], [0.204, 5.249, 5.401], [0.657, 6.54, 7.639], [2.868, 9.366, 10.117], [5.748, 2.313, 6.689], [7.738, 1.452, 12.788], [9.818, 9.976, 19.997], [7.249, 2.554, 16.742], [7.891, 2.539, 24.594], [2.784, 0.552, 19.57], [2.072, 6.032, 14.504], [5.141, 4.196, 20.457], [7.436, 6.043, 19.045], [6.359, 5.806, 20.856], [8.904, 7.98, 16.401], [2.641, 6.044, 24.587], [8.306, 0.789, 20.569], [10.333, 2.542, 24.536], [3.462, 7.253, 18.112], [7.893, 6.038, 24.589], [2.634, 9.543, 24.591], [10.286, 7.795, 22.58], [9.038, 7.791, 24.166], [10.364, 3.086, 15.797], [6.451, 9.539, 23.066], [6.636, 10.108, 20.863], [9.038, 0.788, 24.168], [2.4, 3.997, 14.25], [7.564, 4.286, 22.777], [0.964, 4.329, 18.947], [6.394, 2.374, 20.952], [3.785, 0.79, 24.167], [5.037, 0.789, 22.582], [7.566, 0.787, 22.78], [5.369, 3.026, 17.178], [5.037, 7.788, 22.58], [3.785, 7.792, 24.164], [3.787, 4.291, 24.168], [10.096, 7.732, 20.358], [4.476, 9.03, 19.603], [8.443, 7.882, 19.129], [1.201, 6.044, 23.06], [10.198, 4.233, 20.495], [1.514, 9.156, 20.944], [6.451, 6.038, 23.065], [7.565, 7.79, 22.778], [5.037, 4.29, 22.583], [10.288, 0.79, 22.581], [6.126, 7.415, 18.13], [10.334, 6.043, 24.534], [2.401, 5.498, 18.123], [1.066, 6.214, 20.998], [3.867, 2.592, 20.611], [2.315, 7.794, 22.772], [2.316, 0.794, 22.775], [3.521, 5.434, 20.02], [6.45, 2.536, 23.067], [1.146, 10.062, 18.921], [1.198, 9.544, 23.061], [1.073, 2.714, 20.996], [4.932, 0.774, 20.259], [10.329, 9.544, 24.536], [1.202, 2.542, 23.063], [2.64, 2.543, 24.592], [8.509, 5.024, 17.696], [5.956, 4.378, 18.64], [1.539, 5.306, 16.369], [9.033, 2.677, 19.993], [5.076, 9.539, 24.534], [9.038, 4.288, 24.164], [5.082, 2.539, 24.54], [5.084, 6.043, 24.54], [7.886, 9.54, 24.599], [2.316, 4.292, 22.777], [9.058, 5.874, 20.39], [2.241, 2.518, 19.438], [10.288, 4.288, 22.578], [1.042, 3.425, 12.709], [0.481, 7.274, 14.768], [8.922, 5.423, 15.371], [9.211, 0.136, 16.566], [10.385, 7.563, 12.18], [6.8, 9.382, 15.115], [0.836, 1.576, 18.197], [4.869, 0.083, 15.185], [7.822, 0.68, 18.675], [3.241, 3.67, 17.88], [0.505, 5.306, 13.192], [0.626, 9.738, 13.246], [0.981, 7.849, 18.933], [9.304, 5.995, 11.002], [3.015, 7.573, 20.558], [1.898, 2.784, 15.976], [4.904, 9.387, 17.009], [7.697, 9.258, 17.488], [7.759, 2.281, 10.252], [9.045, 2.285, 17.562], [1.424, 9.694, 16.948], [8.257, 7.881, 13.425], [3.831, 1.75, 16.144], [10.495, 9.249, 15.526]]}, "structure_after_r2SCAN": {"cell_angstrom": [10.5, 10.5, 30.0], "elements": "Si Si O O O O Si Si O Si Si Si O O Si O O O O O Si Si Si O Si Si O O Si Si O Si O O O O O Si Si O O O O O O O O O O O Si O Si O O O Si O O O Si O O O O O O O O Si Si O O O O O Hf Hf Hf O O O Hf O O O O O Hf O Hf O Hf O O O O Hf O O Hf O Hf Hf Hf O O Hf Hf O Hf O O O O O Hf O O O O O Hf Hf Hf O Hf O Hf O O O O O O Hf O O O O O Hf O Hf O Ac O Ac O O Ce O O O O O O Ce Ce O Ce O Ce O O O Ce", "tags": "11101110100010000010101010011111000100001110011001001010010111100110010111211111121212222121212112221222111211222212111221212112221111222222112111111111111111111111111", "positions_angstrom": [[1.903, 0.07, 12.795], [8.206, 0.961, 9.366], [2.111, 5.784, 9.79], [2.651, 1.291, 7.397], [6.032, 3.234, 12.146], [5.816, 1.574, 14.108], [3.85, 8.386, 12.702], [8.625, 1.405, 6.288], [5.365, 8.274, 13.296], [2.862, 2.906, 7.328], [1.826, 6.92, 8.68], [10.411, 3.842, 6.238], [3.32, 9.85, 13.388], [6.499, 3.457, 7.561], [7.624, 4.631, 7.605], [4.256, 3.054, 6.406], [7.015, 5.874, 6.781], [8.949, 10.359, 5.865], [5.144, 4.36, 15.79], [7.37, 8.236, 5.739], [6.88, 2.578, 13.394], [3.783, 0.12, 7.434], [3.095, 4.514, 10.095], [3.461, 9.398, 6.403], [6.788, 7.987, 14.145], [7.291, 8.768, 8.946], [8.755, 1.414, 7.931], [4.907, 5.324, 13.237], [4.495, 8.077, 18.137], [7.934, 6.069, 10.344], [4.787, 1.455, 18.567], [5.067, 5.636, 14.838], [2.096, 7.242, 5.534], [6.136, 8.044, 8.055], [7.091, 1.838, 5.801], [6.457, 6.561, 14.954], [9.135, 4.276, 7.15], [0.604, 6.722, 6.022], [6.324, 7.329, 6.592], [3.176, 3.6, 8.786], [10.082, 2.704, 11.787], [9.264, 0.427, 10.539], [7.622, 3.696, 14.246], [7.843, 4.937, 9.169], [9.776, 2.42, 5.656], [7.561, 7.71, 10.133], [1.69, 8.327, 9.561], [1.421, 3.504, 6.821], [3.222, 7.095, 7.857], [6.884, 5.658, 11.513], [3.409, 7.758, 6.379], [8.639, 8.682, 7.986], [5.598, 4.765, 11.88], [4.869, 7.239, 5.87], [3.951, 8.603, 11.086], [10.0, 7.893, 5.756], [8.78, 8.806, 6.338], [2.079, 10.379, 11.147], [7.026, 10.352, 9.193], [2.654, 7.335, 12.952], [8.843, 1.779, 11.456], [3.769, 6.506, 15.242], [2.402, 3.624, 11.204], [5.224, 0.85, 7.21], [3.758, 9.966, 8.896], [1.8, 1.569, 13.37], [4.548, 4.931, 10.644], [0.204, 5.249, 5.401], [0.657, 6.54, 7.639], [2.882, 9.361, 10.128], [5.748, 2.313, 6.689], [7.971, 1.506, 12.774], [9.442, 9.713, 19.879], [6.646, 2.015, 16.618], [7.52, 2.297, 24.571], [2.45, 0.373, 19.593], [1.986, 6.006, 14.507], [4.8, 3.95, 20.453], [7.128, 5.752, 19.081], [5.994, 5.583, 20.854], [8.751, 7.812, 16.414], [2.27, 5.802, 24.564], [7.966, 0.539, 20.559], [9.962, 2.3, 24.514], [3.243, 7.055, 18.046], [7.522, 5.796, 24.566], [2.264, 9.301, 24.568], [9.916, 7.553, 22.557], [8.667, 7.549, 24.143], [10.102, 2.912, 15.892], [6.08, 9.297, 23.043], [6.282, 9.874, 20.835], [8.668, 0.546, 24.146], [2.28, 3.934, 14.353], [7.193, 4.044, 22.754], [0.605, 4.098, 18.931], [6.02, 2.164, 20.938], [3.414, 0.548, 24.144], [4.666, 0.547, 22.559], [7.195, 0.545, 22.758], [4.986, 2.937, 17.164], [4.667, 7.546, 22.557], [3.414, 7.55, 24.141], [3.416, 4.049, 24.145], [9.846, 7.401, 20.325], [4.143, 8.825, 19.59], [8.236, 7.532, 19.065], [0.831, 5.802, 23.038], [9.826, 3.938, 20.466], [1.132, 8.817, 20.798], [6.08, 5.796, 23.042], [7.194, 7.548, 22.756], [4.666, 4.047, 22.56], [9.918, 0.548, 22.558], [5.881, 7.212, 18.213], [9.963, 5.801, 24.511], [1.857, 5.518, 18.152], [0.732, 5.915, 21.017], [3.468, 2.422, 20.678], [1.944, 7.552, 22.749], [1.945, 0.551, 22.752], [3.179, 5.258, 19.993], [6.079, 2.294, 23.044], [0.802, 9.964, 18.867], [0.828, 9.302, 23.038], [0.71, 2.472, 20.971], [4.56, 0.596, 20.255], [9.958, 9.302, 24.513], [0.831, 2.3, 23.04], [2.269, 2.301, 24.569], [8.206, 4.643, 17.726], [5.662, 4.184, 18.656], [1.219, 5.257, 16.317], [8.671, 2.412, 19.929], [4.705, 9.297, 24.511], [8.667, 4.045, 24.141], [4.711, 2.297, 24.517], [4.713, 5.801, 24.517], [7.516, 9.297, 24.576], [1.945, 4.05, 22.754], [8.703, 5.6, 20.448], [1.923, 2.372, 19.416], [9.917, 4.046, 22.555], [1.192, 3.432, 12.619], [0.417, 7.272, 14.727], [8.876, 5.352, 15.44], [8.97, 0.011, 16.696], [10.462, 7.584, 12.129], [6.775, 9.253, 15.184], [0.508, 1.393, 18.216], [4.98, 0.109, 15.229], [7.39, 0.476, 18.689], [2.858, 3.517, 17.812], [0.606, 5.304, 13.063], [0.628, 9.754, 13.34], [0.719, 7.184, 18.848], [9.445, 6.091, 10.783], [2.783, 7.314, 20.571], [1.654, 2.694, 15.976], [4.816, 9.224, 17.048], [7.475, 9.023, 17.608], [7.831, 2.281, 10.236], [8.559, 2.08, 17.485], [1.091, 9.425, 17.016], [8.244, 7.833, 13.492], [3.65, 1.641, 16.026], [10.178, 9.146, 15.458]]}, "run_times": ["melt and quench of 2 cells with the learned potential PET-MAD, 64 runs (167 atoms): 2,176 to 5,663 s each on 4 vCPUs (AMD EPYC, Intel Xeon).", "r²SCAN relaxation, 126 runs (167 atoms): 623 to 8,731 s each on 16 vCPUs (AMD EPYC, Intel Xeon).", "HSE06 single point, 4 runs (167 atoms): 1,169 to 1,828 s each on 16 vCPUs (AMD EPYC, Intel Xeon).", "r²SCAN relaxation, with no result as it passed its time limit: 21,604 s on 16 vCPUs (Intel Xeon)."]}